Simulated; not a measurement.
{"formula": "ThN", "space_group": "Fm-3m", "property": "relaxed structure and ground state", "method": {"name": "AM05", "program": "VASP 6.6.1", "in_general": "The crystal is relaxed with density functional theory in VASP, a plane-wave PAW code, using AM05, a GGA functional, with spin. DFT starts from a learned potential's guess (PET-MAD or PET-OMat) where that lies near the starting structure, and from the starting structure too where the guess goes far. A few collinear magnetic orders are tried wherever a moment survives, and the relaxation keeps the starting symmetry unless such an order lowers it. All this is at 0 K, for perfectly ordered crystals, without zero-point energy, spin–orbit coupling, a Hubbard U or long-range dispersion forces. VASP gives the energies, forces and stresses, and our own optimiser moves the atoms and the cell, with the stress corrected for the finite cutoff.", "caveats": ["H₂ and N₂ may have been run in smaller boxes in this functional, which moves their energies by about 4 and 3 meV per atom."]}, "notes": ["Thorium has no stable isotope, so this crystal is radioactive."], "structure": {"cell": {"a": 5.123}, "sites": [["Th", "4a", 0, 0, 0], ["N", "4b", 0.5, 0.5, 0.5]], "relaxed_in": "AM05", "starting_structure": "a measured one from the Crystallography Open Database", "before_relaxation": {"space_group": "Fm-3m", "cell": {"a": 5.15}, "sites": [["Th", "4a", 0, 0, 0], ["N", "4b", 0.5, 0.5, 0.5]]}}, "values": {"volume_Å3_per_atom": 16.81, "density_g_per_cm3": 12.15, "formation_energy_eV_per_atom": -1.586, "band_gap_eV": 0.0, "magnetic_order": "none"}, "measured": ["Measured at an unlisted temperature: a = 5.150 Å (Holleck and Smailos, Journal of Nuclear Materials 91, 237, 1980; COD 1538279). The relaxed volume is 1.6% smaller."], "notes_on_the_results": {"notes": ["Relaxed ThN: space group Fm-3m, 2 atoms in the primitive cell, 16.81 Å³ per atom, 12.15 g/cm³", "Neighbours: Th has 6 N at 2.56 Å and 12 Th at 3.62 Å [ThN₆ octahedron]. N has 6 Th at 2.56 Å.", "Formation energy: −1.586 eV per atom, from fcc Th (space group Fm-3m) and N₂ molecules.", "Magnetism: no moments. No lower state came from starting with parallel spins. The first, coarse run had moments, which died in the relaxation.", "Band gap (AM05): none, so it is a metal. The density of states at the Fermi level, averaged over about 0.1 eV, is 0.50 per eV per atom."]}, "run_times": {"this_calculation": ["VASP, AM05 single point, 3 runs (2 atoms, light settings): from 11 s (11×11×11 k-mesh) to 16 s (11×11×11 k-mesh, spin-polarised) on 16 vCPUs (AMD EPYC), summing to 42 s.", "The learned potential PET-OMat, finite-difference Hessian to precondition DFT's relaxation, 2 runs (2 atoms): 8 s each on 4 vCPUs (Intel Xeon).", "VASP, AM05 relaxation, 2 runs (2 atoms, 3 steps): 40 s (15×15×15 k-mesh) and 50 s (11×11×11 k-mesh, spin-polarised) on 16 vCPUs (AMD EPYC).", "VASP, AM05 single point with band energies (2 atoms, 11×11×11 k-mesh, bands at 132 k-points): 19 s on 16 vCPUs (AMD EPYC).", "Together these used 41 vCPU-minutes."]}}